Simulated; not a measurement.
{"formula": "Ca2PtZn5", "space_group": "Cmcm", "property": "plasma frequency and Fermi velocity", "method": {"name": "r²SCAN", "program": "The DFT code and BoltzTraP2 26.3.1", "known_error": "In our tests on 28 metals, its plasma frequencies missed the measured ones by 13% in the median and were mostly too high, most of all in the magnets Fe and FeSn, at 1.7 and 2.6 times the measured."}, "notes": ["BoltzTraP2 interpolated the bands from 2208 irreducible k-points. The sums over the Fermi surface are at 300 K, without spin–orbit coupling. The plasma frequency is Drude's, unscreened. All electrons are taken to have one mean free path λ, which isn't calculated. Correlations that make electrons heavier are left out."], "structure": {"cell": {"a": 4.317, "b": 15.892, "c": 8.925}, "sites": [["Ca", "4a", 0, 0, 0], ["Ca", "4c", 0, 0.1914, 0.25], ["Pt", "4c", 0, 0.5581, 0.25], ["Zn", "4c", 0, 0.3986, 0.25], ["Zn", "8f", 0, 0.188, 0.6109], ["Zn", "8f", 0, 0.3476, 0.5196]], "relaxed_in": "r²SCAN", "starting_structure": "a calculated one from the Alexandria database"}, "values": {"plasma_frequency_eV": 4.23, "rms_fermi_velocity_1e5_m_per_s": 5.46, "resistivity_times_mean_free_path_1e-16_ohm_m2": 16.3, "lowest_plasma_frequency_eV": 3.79, "highest_plasma_frequency_eV": 4.61, "resistivity_times_mean_free_path_along_best_axis_1e-16_ohm_m2": 13.6, "resistivity_times_mean_free_path_along_worst_axis_1e-16_ohm_m2": 19.4}, "ground_state": {"method": "r²SCAN", "program": "dft", "energy_above_hull_meV_per_atom": 61, "magnetic_order": "none"}, "notes_on_the_results": {"notes": ["The plasma frequency is 4.61 eV along c, 4.23 along a and 3.79 along b, with a root mean square of 4.23. On their own k-mesh, these sums have 0.44 states per eV and atom at the Fermi level.", "The resistivity times λ is 13.6 × 10⁻¹⁶ Ω m² along c, 16.8 along a and 19.4 along b, with a harmonic mean of 16.3."]}, "run_times": {"this_property": ["r²SCAN single point with band energies, 10 runs (16 atoms, 160 k-points): from 16 s (bands at 144 k-points) to 78 s (bands at 1,104 k-points) on 16 vCPUs, summing to 6.4 min.", "BoltzTraP2, band interpolation and Boltzmann transport, 5 runs (16 atoms): from 5 s (9 bands, 64 irreducible k-points) to 40 s (10 bands, 2,208 irreducible k-points) on 4 vCPUs (AMD EPYC), summing to 70 s.", "Together these used 1.8 vCPU-hours."]}}